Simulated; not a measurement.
{"formula": "TiFeNiIr", "space_group": "Pmmm", "property": "Bader charges", "method": {"name": "r²SCAN, with Bader's analysis of the density", "program": "our DFT code", "known_error": "In our tests on over 100 crystals, our DFT code's and VASP's mean charges of an element differed by 0.01 e in the median, and by about 0.3 e at most, in perchlorates, where our DFT code's match a calculation with all the electrons."}, "notes": ["A Bader charge is not an oxidation state: in a salt it's usually smaller, and in an alloy it also counts how the atoms share the space.", "Our own script averages the atoms' charges, and gives any maximum of the density on a bond between two like atoms of a non-metal or metalloid to those atoms.", "Electrons between the atoms, as in an electride, count as an atom's unless the density has a maximum there.", "The values leave out spin–orbit coupling.", "The remaining notes are on the crystal's structure and ground state.", "r²SCAN puts the magnetic metals Cr, Fe and Co too low in energy beside many of their compounds, so one that has been made can seem unstable, most of all where that element is among its competing phases.", "r²SCAN can give a metal moments that are too large, or that the real one lacks, and can choose the wrong order."], "structure": {"cell": {"a": 3.624, "b": 3.73, "c": 3.829}, "sites": [["Ti", "1a", 0, 0, 0], ["Fe", "1g", 0, 0.5, 0.5], ["Ni", "1d", 0.5, 0, 0.5], ["Ir", "1f", 0.5, 0.5, 0]], "relaxed_in": "r²SCAN", "starting_structure": "a calculated one from the Alexandria database"}, "values": {"mean_charges_e": {"Ti": 1.48, "Fe": 0.24, "Ni": -0.38, "Ir": -1.34}, "mean_basin_volumes_Å3": {"Ti": 8.8, "Fe": 11.4, "Ni": 12.4, "Ir": 19.2}}, "ground_state": {"method": "r²SCAN", "program": "our DFT code", "energy_above_hull_meV_per_atom": 55, "magnetic_order": "ferromagnetic"}, "run_times": {"this_property": ["Our DFT code, r²SCAN single point with Bader charges (4 atoms, 4,056 k-points, spin-polarised): 60 s on 16 vCPUs (AMD EPYC)."]}}